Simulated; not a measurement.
{"material": "amorphous Mg₀.₉Lu₀.₁O₁.₀₅ on GaN", "family": "amorphous insulators on GaN and silicon carbide", "design": {"channel": "GaN", "host": "Mg", "guest": "Lu", "share": 0.1, "nitrogen": 0}, "what": "one cell of amorphous Mg₀.₉Lu₀.₁O₁.₀₅", "formula": "Lu6Mg56O65", "method": "Quenched from the melt with the learned potential PET-MAD, which also gave the vibrations, and relaxed with its cell in r²SCAN (our DFT code). The gap with vibrations is from one snapshot, so its difference from the gap at rest is noisy. A gap is at Γ. It passes over one filled level for every 20 anions, and up to as many empty ones that are spread over fewer than ten atoms. The optical permittivity is from r²SCAN in VASP.", "check_against_measurements": {"summary": "Barriers for holes were compared with 18 photoemission values from three groups, mostly of simple oxides on GaN. A change of insulator within one group's values was 0.63 eV off, against 1.03 eV for predicting no change, but among the metal oxides alone it was hardly better than predicting no change. Barriers for electrons failed the same check (1.6 eV off, no better than no change), and oxynitrides, the interface's own dipole and the other properties are unchecked.", "properties": {"barrier for holes": {"bar": "missed, with an error in a change of 0.63 eV, where 0.5 was allowed and predicting no change gives 1.03", "least_change_taken_as_resolved": "0.65 eV"}}, "failed": {"barrier for electrons": "an error in a change of 1.63 eV, against a bar of 0.50 and 1.60 for predicting no change"}}, "known_limit": "Against 12 measured cases on GaN and SiC, ten of this method's conduction edges were within about 0.8 eV, as often high as low. MgO's was about 3 eV too low, and that of an oxide of Al and Ti 1.5 eV too high. So a change in the barrier for electrons between insulators was no better than predicting none.", "caveats": ["By our own rule, a cell is partly crystallised if its cations' strongest Bragg peak is over half a perfect crystal's. Glassy ones have 0.15 to 0.4 of it, and some lie between.", "The hybrid's gaps of these glasses can miss those of real films by about 2 eV either way. Silica's is 9.9 eV against a measured 8.9 (Afanas'ev and Stesmans, 2000), and MgO's barriers on GaN are 2.3 eV for holes and 0.1 for electrons, against a measured 1.2 and 2.8 (Supardan and colleagues, 2019)."], "quench_ps": 13.8, "partly_crystallised": false, "density_g_cm3": 3.846, "optical_permittivity_zz": 3.014, "gap_ev": {"r2scan": 3.534, "hse06": 4.497, "dielectric_dependent_pbe0": 5.999, "dielectric_dependent_pbe0_with_vibrations": 5.771}, "cations": {"Lu": {"anions_around": 6.167, "median_bond_angstrom": 2.246}, "Mg": {"anions_around": 4.482, "median_bond_angstrom": 2.022}}, "largest_force_left_ev_angstrom": 0.013, "structure_from_learned_potential": {"lattice_angstrom": [[11.436, 0.0, 0.0], [0.0, 11.436, 0.0], [0.0, 0.0, 11.436]], "sites_fractional": [["O", 0.1436, 0.9794, 0.6551], ["Mg", 0.4186, 0.0929, 0.3859], ["O", 0.8381, 0.387, 0.809], ["Mg", 0.7947, 0.0984, 0.6441], ["O", 0.0572, 0.0468, 0.3997], ["O", 0.2864, 0.8608, 0.8412], ["O", 0.0336, 0.4833, 0.6736], ["Mg", 0.267, 0.8076, 0.253], ["Mg", 0.8363, 0.2649, 0.9321], ["Mg", 0.1164, 0.8779, 0.8231], ["O", 0.9273, 0.5905, 0.9578], ["O", 0.7853, 0.2108, 0.0856], ["O", 0.4431, 0.7655, 0.2817], ["O", 0.4673, 0.4809, 0.4567], ["Mg", 0.2744, 0.4795, 0.0121], ["O", 0.8874, 0.7286, 0.1494], ["Mg", 0.9549, 0.631, 0.6299], ["O", 0.6168, 0.0868, 0.6653], ["Mg", 0.929, 0.1569, 0.4403], ["Mg", 0.8658, 0.3549, 0.642], ["Lu", 0.4695, 0.6561, 0.1174], ["Mg", 0.8122, 0.821, 0.732], ["Mg", 0.4678, 0.1507, 0.6105], ["Mg", 0.2106, 0.5108, 0.7245], ["Mg", 0.2964, 0.0005, 0.7329], ["Mg", 0.7984, 0.549, 0.8533], ["O", 0.6588, 0.9972, 0.1979], ["Mg", 0.1164, 0.1899, 0.2979], ["Mg", 0.0294, 0.3869, 0.8255], ["Mg", 0.6686, 0.243, 0.4708], ["O", 0.7083, 0.8341, 0.5968], ["O", 0.4094, 0.9319, 0.6269], ["O", 0.3353, 0.6201, 0.7126], ["O", 0.2985, 0.9499, 0.3642], ["Mg", 0.8777, 0.9984, 0.8986], ["O", 0.1316, 0.3382, 0.3859], ["O", 0.7034, 0.6352, 0.4476], ["Mg", 0.7842, 0.3086, 0.2237], ["O", 0.0585, 0.0278, 0.8936], ["Mg", 0.1042, 0.4479, 0.5138], ["Mg", 0.936, 0.1394, 0.1339], ["O", 0.572, 0.0054, 0.9406], ["O", 0.938, 0.2062, 0.6058], ["O", 0.3055, 0.3064, 0.0067], ["Mg", 0.2012, 0.0244, 0.4929], ["Mg", 0.4214, 0.8555, 0.4441], ["Mg", 0.9726, 0.4593, 0.0655], ["Mg", 0.3934, 0.7831, 0.7178], ["O", 0.6965, 0.3302, 0.6129], ["Mg", 0.6971, 0.9993, 0.3633], ["O", 0.1585, 0.5033, 0.886], ["O", 0.2735, 0.6491, 0.124], ["O", 0.3007, 0.1509, 0.5504], ["Mg", 0.6099, 0.8311, 0.9345], ["O", 0.323, 0.1059, 0.8664], ["Mg", 0.5248, 0.392, 0.5952], ["O", 0.8021, 0.1345, 0.8309], ["O", 0.4966, 0.2386, 0.4584], ["Mg", 0.796, 0.7779, 0.4603], ["Mg", 0.018, 0.8734, 0.6161], ["O", 0.8057, 0.6441, 0.7106], ["Mg", 0.3481, 0.5827, 0.5376], ["Mg", 0.0603, 0.6855, 0.1431], ["Mg", 0.0574, 0.6592, 0.3995], ["O", 0.547, 0.7394, 0.7924], ["O", 0.5767, 0.4998, 0.7224], ["Mg", 0.0805, 0.9534, 0.0586], ["O", 0.9552, 0.515, 0.4389], ["Lu", 0.3208, 0.3317, 0.422], ["O", 0.6996, 0.3617, 0.3578], ["O", 0.5873, 0.2658, 0.9085], ["O", 0.9662, 0.7624, 0.5013], ["O", 0.2576, 0.4146, 0.5902], ["O", 0.904, 0.9673, 0.7001], ["O", 0.4391, 0.5228, 0.9797], ["Mg", 0.0003, 0.4116, 0.2983], ["O", 0.1161, 0.1165, 0.1343], ["O", 0.9997, 0.3077, 0.9843], ["O", 0.1272, 0.2492, 0.7759], ["Mg", 0.3772, 0.2652, 0.1607], ["Mg", 0.5247, 0.8912, 0.1736], ["Mg", 0.7885, 0.5035, 0.3841], ["O", 0.4268, 0.0724, 0.1271], ["Lu", 0.161, 0.1903, 0.9538], ["O", 0.4325, 0.2859, 0.711], ["O", 0.0994, 0.7753, 0.2835], ["O", 0.8547, 0.4645, 0.2039], ["O", 0.0342, 0.7487, 0.7391], ["Mg", 0.273, 0.0422, 0.2015], ["Mg", 0.4151, 0.2506, 0.8771], ["Lu", 0.6088, 0.1326, 0.0845], ["O", 0.7694, 0.1104, 0.464], ["Mg", 0.6343, 0.1106, 0.8282], ["O", 0.8233, 0.8877, 0.3372], ["Lu", 0.7463, 0.6037, 0.1292], ["Mg", 0.0296, 0.1073, 0.7198], ["Mg", 0.5791, 0.9392, 0.5949], ["O", 0.9099, 0.9723, 0.0797], ["O", 0.0873, 0.5129, 0.1807], ["O", 0.4423, 0.8192, 0.0266], ["Mg", 0.6602, 0.3611, 0.7781], ["Mg", 0.5404, 0.6388, 0.3813], ["Mg", 0.9044, 0.7668, 0.987], ["O", 0.941, 0.239, 0.2809], ["Mg", 0.2621, 0.2649, 0.6723], ["O", 0.3582, 0.4154, 0.2523], ["O", 0.788, 0.8465, 0.8963], ["Mg", 0.2703, 0.7841, 0.0003], ["Mg", 0.5395, 0.4057, 0.2991], ["O", 0.6901, 0.5125, 0.9787], ["Lu", 0.6311, 0.6594, 0.6321], ["Mg", 0.4704, 0.583, 0.823], ["O", 0.2079, 0.5839, 0.4271], ["O", 0.6467, 0.7669, 0.1044], ["Mg", 0.0642, 0.643, 0.8715], ["Mg", 0.7868, 0.8766, 0.1678], ["O", 0.5496, 0.2999, 0.1564], ["O", 0.2971, 0.1839, 0.2966], ["Mg", 0.238, 0.5344, 0.2607], ["Mg", 0.3986, 0.9834, 0.971], ["Mg", 0.5663, 0.4063, 0.021], ["O", 0.0827, 0.7793, 0.9813], ["O", 0.5891, 0.5581, 0.2294], ["O", 0.541, 0.9778, 0.428], ["Mg", 0.9921, 0.8951, 0.3438], ["O", 0.2368, 0.9074, 0.1117], ["O", 0.4694, 0.7137, 0.528]]}, "structure_after_r2scan": {"lattice_angstrom": [[11.497, -0.051, 0.029], [-0.051, 11.404, 0.145], [0.029, 0.145, 11.366]], "sites_fractional": [["O", 0.1472, 0.9804, 0.6573], ["Mg", 0.443, 0.0905, 0.3407], ["O", 0.8409, 0.3896, 0.8089], ["Mg", 0.7957, 0.1001, 0.6459], ["O", 0.0603, 0.0463, 0.4049], ["O", 0.2853, 0.8556, 0.8376], ["O", 0.0363, 0.4887, 0.6737], ["Mg", 0.2677, 0.8034, 0.2479], ["Mg", 0.8348, 0.2635, 0.9331], ["Mg", 0.1174, 0.8789, 0.8213], ["O", 0.925, 0.5923, 0.9597], ["O", 0.7839, 0.2105, 0.0894], ["O", 0.4425, 0.7592, 0.2836], ["O", 0.4683, 0.4779, 0.4617], ["Mg", 0.2701, 0.4817, 0.0164], ["O", 0.8864, 0.7246, 0.1506], ["Mg", 0.9563, 0.6355, 0.6324], ["O", 0.6157, 0.0919, 0.6552], ["Mg", 0.9321, 0.1564, 0.4426], ["Mg", 0.8639, 0.358, 0.6399], ["Lu", 0.4689, 0.6524, 0.1225], ["Mg", 0.8109, 0.823, 0.731], ["Mg", 0.4561, 0.1392, 0.5966], ["Mg", 0.2085, 0.5131, 0.7269], ["Mg", 0.2976, 0.0024, 0.7414], ["Mg", 0.8012, 0.5515, 0.8531], ["O", 0.6681, 0.9954, 0.195], ["Mg", 0.1171, 0.1926, 0.2969], ["Mg", 0.0275, 0.3867, 0.8248], ["Mg", 0.6656, 0.2373, 0.4799], ["O", 0.7097, 0.837, 0.5936], ["O", 0.411, 0.9471, 0.6261], ["O", 0.3342, 0.6218, 0.7153], ["O", 0.2967, 0.9446, 0.3611], ["Mg", 0.8765, 0.9994, 0.8941], ["O", 0.1346, 0.3432, 0.3834], ["O", 0.703, 0.6343, 0.4492], ["Mg", 0.7878, 0.3048, 0.2287], ["O", 0.0593, 0.0285, 0.891], ["Mg", 0.1057, 0.4502, 0.5135], ["Mg", 0.9351, 0.1362, 0.1338], ["O", 0.5655, 0.0099, 0.942], ["O", 0.9384, 0.2113, 0.6063], ["O", 0.303, 0.3076, 0.0063], ["Mg", 0.2102, 0.0259, 0.4913], ["Mg", 0.4229, 0.8542, 0.436], ["Mg", 0.9723, 0.4565, 0.0645], ["Mg", 0.3936, 0.787, 0.7132], ["O", 0.6945, 0.3337, 0.6169], ["Mg", 0.7059, 0.9993, 0.3612], ["O", 0.1545, 0.5039, 0.8899], ["O", 0.2723, 0.6508, 0.1275], ["O", 0.2881, 0.1631, 0.5491], ["Mg", 0.6065, 0.8334, 0.9343], ["O", 0.3198, 0.1031, 0.8795], ["Mg", 0.5236, 0.3918, 0.6043], ["O", 0.7942, 0.1358, 0.8318], ["O", 0.4959, 0.2289, 0.4417], ["Mg", 0.7981, 0.7767, 0.46], ["Mg", 0.0185, 0.88, 0.6145], ["O", 0.8051, 0.6457, 0.7084], ["Mg", 0.3473, 0.5808, 0.5395], ["Mg", 0.0578, 0.6833, 0.1425], ["Mg", 0.0559, 0.6619, 0.3988], ["O", 0.5467, 0.7443, 0.7896], ["O", 0.5719, 0.5014, 0.7272], ["Mg", 0.0815, 0.9503, 0.057], ["O", 0.9538, 0.5147, 0.4376], ["Lu", 0.3212, 0.3246, 0.4258], ["O", 0.702, 0.3564, 0.3618], ["O", 0.5834, 0.2676, 0.9089], ["O", 0.969, 0.7661, 0.5008], ["O", 0.258, 0.4192, 0.5919], ["O", 0.9047, 0.9709, 0.7002], ["O", 0.4362, 0.5232, 0.9836], ["Mg", 0.9992, 0.4121, 0.2992], ["O", 0.1136, 0.1119, 0.136], ["O", 0.9972, 0.3039, 0.9854], ["O", 0.1269, 0.2524, 0.7771], ["Mg", 0.371, 0.2793, 0.1625], ["Mg", 0.5311, 0.8883, 0.1778], ["Mg", 0.7855, 0.5027, 0.3835], ["O", 0.4388, 0.0527, 0.1566], ["Lu", 0.1583, 0.1892, 0.9554], ["O", 0.4302, 0.2748, 0.7071], ["O", 0.0983, 0.7784, 0.2774], ["O", 0.8549, 0.4626, 0.2034], ["O", 0.0316, 0.7522, 0.7402], ["Mg", 0.2678, 0.0387, 0.2051], ["Mg", 0.4128, 0.2491, 0.8772], ["Lu", 0.6095, 0.1316, 0.0833], ["O", 0.7728, 0.1102, 0.4643], ["Mg", 0.6259, 0.1146, 0.8213], ["O", 0.8296, 0.8885, 0.3364], ["Lu", 0.7461, 0.6006, 0.1241], ["Mg", 0.0344, 0.1098, 0.7166], ["Mg", 0.5816, 0.9423, 0.5878], ["O", 0.9112, 0.9698, 0.0748], ["O", 0.0883, 0.5097, 0.1772], ["O", 0.4437, 0.8142, 0.0267], ["Mg", 0.6639, 0.3687, 0.7841], ["Mg", 0.5405, 0.6333, 0.3836], ["Mg", 0.9048, 0.7711, 0.9879], ["O", 0.9443, 0.2378, 0.2806], ["Mg", 0.2605, 0.2686, 0.6742], ["O", 0.3597, 0.422, 0.254], ["O", 0.7858, 0.8465, 0.8956], ["Mg", 0.272, 0.7807, 0.9975], ["Mg", 0.542, 0.398, 0.3047], ["O", 0.6893, 0.5078, 0.9746], ["Lu", 0.6294, 0.6616, 0.6329], ["Mg", 0.4681, 0.5882, 0.8262], ["O", 0.2058, 0.5901, 0.4286], ["O", 0.6468, 0.7645, 0.1061], ["Mg", 0.0628, 0.6445, 0.8731], ["Mg", 0.7901, 0.8735, 0.1681], ["O", 0.543, 0.2946, 0.1577], ["O", 0.2948, 0.1845, 0.291], ["Mg", 0.2342, 0.5321, 0.2657], ["Mg", 0.3943, 0.9799, 0.9868], ["Mg", 0.5626, 0.4055, 0.0217], ["O", 0.083, 0.779, 0.9825], ["O", 0.5934, 0.5529, 0.2318], ["O", 0.5465, 0.9717, 0.4167], ["Mg", 0.9966, 0.8962, 0.3467], ["O", 0.2437, 0.912, 0.1009], ["O", 0.4687, 0.7162, 0.5309]]}, "run_times": ["r²SCAN and HSE06 on the channel's crystal in our DFT code (4 atoms): 11 s on 16 vCPUs (Intel Xeon).", "melt, quench and vibrations of the glass with PET-MAD, 6 runs (127 atoms): 2,328 to 3,418 s each on 4 vCPUs (AMD EPYC).", "r²SCAN relaxation of the glass in our DFT code, 6 runs (127 atoms): 102 to 256 s each on 16 vCPUs (AMD EPYC, Intel Xeon).", "levels of the glass in our DFT code, once with HSE06 and twice with dielectric-dependent PBE0, 6 runs (127 atoms): 384 to 1,057 s each on 16 vCPUs (AMD EPYC, Intel Xeon).", "melt and quench of the insulator on the channel with PET-MAD, 10 runs (308 atoms): 1,172 to 2,961 s each on 16 vCPUs (AMD EPYC).", "r²SCAN relaxation of the stack in our DFT code, 10 runs (398 atoms): 332 to 624 s each on 16 vCPUs (AMD EPYC, Intel Xeon)."]}